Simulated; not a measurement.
{"formula": "TiV2P", "space_group": "Cmcm", "property": "electric field gradients and quadrupole couplings", "method": {"name": "r²SCAN", "program": "dft", "known_error": "In our tests on 74 crystals, 83 quadrupole couplings of various elements lay typically 10% from the measured ones, and within 25% four times in five, though small ones can be far off."}, "notes": ["The gradients are for atoms at rest. Vzz is the tensor's principal value of largest size. A coupling is the size of eQVzz/h, for the isotope's tabulated quadrupole moment Q (Stone, IAEA, INDC(NDS)-0833, 2021)."], "caution": "Some of these results are doubtful; see the notes after them.", "structure": {"cell": {"a": 3.265, "b": 9.085, "c": 7.386}, "sites": [["Ti", "4c", 0, 0.0418, 0.25], ["V", "8f", 0, 0.3516, 0.0517], ["P", "4c", 0, 0.7547, 0.25]], "relaxed_in": "r²SCAN", "starting_structure": "a calculated one from the Alexandria database"}, "values": {"sites": {"Ti": {"Vzz_1e21_V_per_m2": -1.65, "asymmetry": 0.23, "isotope": "49Ti", "quadrupole_coupling_size_MHz": 9.86, "highest_NQR_line_MHz": 2.1}, "V": {"Vzz_1e21_V_per_m2": -2.71, "asymmetry": 0.77, "Vzz_axis": "at 87° to its shortest bond (to P)", "isotope": "51V", "quadrupole_coupling_size_MHz": 3.41, "highest_NQR_line_MHz": 0.684}, "P": {"Vzz_1e21_V_per_m2": 1.12, "asymmetry": 0.42}}}, "ground_state": {"method": "r²SCAN", "program": "dft", "energy_above_hull_meV_per_atom": 50, "magnetic_order": "none"}, "notes_on_the_results": {"notes": ["By Löwdin's projections, V's d orbitals hold 4.06 electrons, and dxy + dx²−y² − (dxz + dyz)/2 − dz² is −0.10, with z along the axis of Vzz. These counts move charge from anions to cations, so they compare only between sites with like neighbours, and to about 0.03 electron. A positive imbalance makes Vzz more positive, but uneven p orbitals, which aren't counted, often outweigh it.", "At Ti and P, a coarser mesh of k-points may change the gradient by up to a quarter, or by 0.04 × 10²¹ V/m² where it is small."]}, "run_times": {"this_property": ["r²SCAN single point with electric field gradients, 2 runs (8 atoms): 10 s (1,800 k-points) and 16 s (3,456 k-points) on 16 vCPUs (AMD EPYC).", "r²SCAN single point (8 atoms, 800 k-points): 22 s on 4 vCPUs (AMD EPYC).", "Together these used 8.4 vCPU-minutes."]}}